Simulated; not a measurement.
{"formula": "Y2Ru2Zn", "space_group": "Immm", "property": "relaxed structure and formation energy", "method": {"name": "r²SCAN", "program": "dft", "known_error": "On alloys and other crystals with few anions or none in our tests, it missed measured formation enthalpies by 0.05 eV per atom and volumes by 1.5% on average. Its competing phases and elements may have used one too. Put on one zero, their energies agreed within 0.13 meV per atom in nine of ten, but about one magnetic run in fifty ended in another state."}, "notes": ["A learned potential took the relaxation's first steps, and DFT finished it. No distortion of lower symmetry was looked for, except any that an order of spins or orbitals brings, so the crystal may be unstable against one.", "The hull is built from a list of measured and predicted phases of these elements, in the same method. Most of those were relaxed by a learned potential and then loosely by DFT, which in a few left the potential's cell as it was.", "In our tests the cohesive energies of 22 transition metals missed by 0.4 eV per atom on average, and a compound carries its elements' errors in proportion.", "The states at the Fermi level are averaged over about 0.1 eV.", "The formation energy is relative to hcp Y (ferromagnetic in r²SCAN, unlike the real metal; the moments lower that metal by about 40 meV per Y atom), hcp Ru and hcp Zn.", "Our list of phases has no other structure of this formula, so none was compared."], "caution": "Some of these results are doubtful; see the notes after them.", "structure": {"cell": {"a": 4.318, "b": 5.487, "c": 8.404}, "sites": [["Y", "4i", 0, 0, 0.2962], ["Ru", "4g", 0, 0.2749, 0], ["Zn", "2b", 0, 0.5, 0.5]], "relaxed_in": "r²SCAN", "before_relaxation": {"source": "a calculated one from the Open Quantum Materials Database", "space_group": "Immm", "cell": {"a": 4.32, "b": 5.572, "c": 8.369}, "sites": [["Y", "4i", 0, 0, 0.2948], ["Ru", "4g", 0, 0.2756, 0], ["Zn", "2b", 0, 0.5, 0.5]]}}, "values": {"formation_energy_eV_per_atom": -0.36, "energy_above_hull_meV_per_atom": 8, "cohesive_energy_eV_per_atom": 4.82, "band_gap_eV": 0.0, "states_at_fermi_level_per_eV_per_atom": 0.67, "unenhanced_sommerfeld_coefficient_mJ_per_K2_per_mol_of_atoms": 1.58, "density_g_per_cm3": 7.43, "volume_Å3_per_atom": 19.91, "magnetic_order": "ferromagnetic", "kind_of_order_is_decided_in_this_method": false, "net_moment_μB_per_formula_unit": 0.56, "dimensions_of_bonding": 3, "is_polar": false, "nearest_neighbours_Å": {"Ru–Ru": 2.47, "Ru–Zn": 2.63, "Y–Ru": 2.91}, "neighbours": {"Y": "6 Ru (2 at 2.91 and 4 at 3.02 Å), 4 Zn (2 at 3.23 and 2 at 3.29 Å) and 5 Y (1 at 3.43 and 4 at 3.58 Å)", "Ru": "2 Ru at 2.47 and 3.02 Å, 2 Zn at 2.63 Å and 6 Y (2 at 2.91 and 4 at 3.02 Å)", "Zn": "4 Ru at 2.63 Å and 8 Y (4 at 3.23 and 4 at 3.29 Å) [distorted icosahedron]"}, "lowest_mixture_of_other_formulas": [{"formula": "Y3Ru4Zn2", "space_group": "P-1", "share_of_atoms": 0.45, "formation_energy_eV_per_atom": -0.362, "structure_is_by_analogy": true}, {"formula": "Y2RuZn", "space_group": "P4/mmm", "share_of_atoms": 0.4, "formation_energy_eV_per_atom": -0.396, "structure_is_from": "OQMD"}, {"formula": "YRu2", "space_group": "P6_3/mmc", "share_of_atoms": 0.15, "formation_energy_eV_per_atom": -0.314, "structure_is_from": "the Materials Project"}], "energy_above_that_mixture_meV_per_atom": 8}, "notes_on_the_results": {"notes": ["The magnetic order is undecided, since the lowest states are too close to rank with confidence. DFT often gives a metal weak moments that the real one lacks, so this one's may not be real."]}, "run_times": {"relaxation_and_ground_state": ["The learned potential PET-MAD, first guess at the structure, which DFT may not use (5 atoms): 9 s on 4 vCPUs (AMD EPYC).", "r²SCAN single point, 12 runs (5 atoms): from 7 s (576 k-points, light settings) to 31 s (576 k-points, spin-polarised, light settings) on 4 vCPUs (AMD EPYC), summing to 3.0 min.", "r²SCAN single point, 15 runs (10 atoms, spin-polarised): from 9 s to 22 s (both of those: 288 k-points, light settings) on 16 vCPUs (AMD EPYC), summing to 3.7 min.", "r²SCAN relaxation (5 atoms, 432 k-points, 7 steps): 17 s on 4 vCPUs (AMD EPYC).", "r²SCAN relaxation, 4 runs (spin-polarised, 5 steps): from 11 s (5 atoms, 432 k-points) to 25 s (10 atoms, 432 k-points) on 16 vCPUs (AMD EPYC), summing to 77 s.", "r²SCAN single point with band energies (5 atoms, 1,024 k-points, bands at 348 k-points, spin-polarised): 16 s on 16 vCPUs (AMD EPYC).", "Together these used 98 vCPU-minutes."]}}